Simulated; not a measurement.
{"formula": "KSb5S8", "space_group": "Pc", "property": "the gap in a hybrid that is tuned to an exact condition in this crystal", "method": {"name": "an optimally tuned hybrid, starting from the crystal as relaxed in r²SCAN+rVV10", "program": "Our DFT code; Quantum ESPRESSO 7.5 and the patched development version 8.0dev_s227 for the tuning; Wannier90 4.0.3", "run_in": "an optimally tuned hybrid with r²SCAN's spin–orbit coupling", "in_general": "It is a PBE-based variant of Wing et al.'s hybrid (arXiv:2012.03278). Exact exchange has a share 1/ε∞ at long range. At short range it is tuned until removing an electron from a valence Wannier function costs its level's depth. Elements beyond Ni bring spin–orbit coupling. On 16 simple solids' measured cells, ours missed measured gaps by 0.13 eV on average, 0.4 at worst, allowing for omitted zero-point motion. Quantum ESPRESSO gives the energies, Wannier90 the function, pydefect the images' term and our DFT code the bands. Our own scripts find the share and the function's level and spread, and take spin–orbit coupling and off-mesh edges from a simpler hybrid.", "caveats": ["With r²SCAN's permittivity in place of a hybrid's, this version's gaps lay 0.1 eV under the published method's on average in 16 solids, and 0.3 eV under at most."]}, "notes": ["The crystal as relaxed in r²SCAN+rVV10 was calculated, with no atom moved, in a hybrid based on PBE whose share of exact exchange changes smoothly with the distance between electrons, from one value to another, and is half-way at 1.3 Å. That distance, set by a range parameter of 0.2 per bohr, is held fixed. Quantum ESPRESSO and Wannier90 tuned the share, and our DFT code gave the bands.", "The share at short range was tuned on a Wannier function of the topmost isolated valence bands (24 per formula unit), the one whose mean level was highest in a first trial. Its centre is at S, and its spread is 2.65 Å²."], "caution": "Some of these results are doubtful; see the notes after them.", "structure": {"cell": {"a": 8.183, "b": 19.437, "c": 12.074, "beta": 131.16}, "sites": [["K", "2a", 0, 0.0507, 0], ["K", "2a", 0.0763, 0.441, 0.2703], ["Sb", "2a", 0.0549, 0.1294, 0.734], ["Sb", "2a", 0.2591, 0.2606, 0.2551], ["Sb", "2a", 0.2812, 0.2274, 0.5612], ["Sb", "2a", 0.4449, 0.3709, 0.0579], ["Sb", "2a", 0.4847, 0.0457, 0.4684], ["Sb", "2a", 0.5005, 0.4574, 0.7193], ["Sb", "2a", 0.6723, 0.1505, 0.2956], ["Sb", "2a", 0.68, 0.214, 0.0029], ["Sb", "2a", 0.8725, 0.2888, 0.8129], ["Sb", "2a", 0.9149, 0.3519, 0.5328], ["S", "2a", 0.0357, 0.1587, 0.2137], ["S", "2a", 0.0596, 0.4011, 0.8543], ["S", "2a", 0.077, 0.1105, 0.5429], ["S", "2a", 0.0961, 0.4606, 0.5517], ["S", "2a", 0.2483, 0.2781, 0.7317], ["S", "2a", 0.2973, 0.2243, 0.0818], ["S", "2a", 0.413, 0.0817, 0.9563], ["S", "2a", 0.4718, 0.4033, 0.2644], ["S", "2a", 0.513, 0.3423, 0.6034], ["S", "2a", 0.5118, 0.0355, 0.2797], ["S", "2a", 0.5509, 0.4927, 0.0547], ["S", "2a", 0.6286, 0.1972, 0.4648], ["S", "2a", 0.6517, 0.1661, 0.8058], ["S", "2a", 0.8562, 0.323, 0.0057], ["S", "2a", 0.8681, 0.0172, 0.6853], ["S", "2a", 0.914, 0.2936, 0.3518]], "relaxed_in": "r²SCAN+rVV10", "starting_structure": "a calculated one from the Materials Project"}, "values": {"band_gap_by_the_optimally_tuned_hybrid_in_eV": 2.23, "excess_of_the_least_direct_gap_over_the_band_gap_by_the_optimally_tuned_hybrid_in_eV": null, "tuned_share_of_exact_exchange_at_short_range_in_%": 22.5, "spread_of_the_Wannier_function_that_it's_tuned_on_in_Å²": 2.65}, "notes_on_the_results": {"notes": ["At long range the share is 11.8%, the inverse of the electronic permittivity, which by perturbation theory in r²SCAN is 8.45, the mean of the principal values 6.82, 8.65 and 9.87.", "In exact theory, taking an electron out of the highest filled level costs just that level's depth. A solid's bands are too spread out to show whether a hybrid obeys this, so it is asked of the function. In a cell of 112 atoms, with 0.16 eV added for the hole's periodic images, taking the electron out cost 0.03 eV more than the depth at a share of 21%, and 0.05 eV less than the depth at a share of 25%. A straight line through those gives the tuned share, 22.5%. An error of a tenth in the images' term would move that by 0.8 points.", "Band gap in the tuned hybrid, with r²SCAN's change from spin–orbit coupling: 2.23 eV. Without the coupling the band gap is 2.31 eV, indirect, from a point near k = (0.26, 0, 0.16) to a point near k = (0.17, 0.03, 0.15). At their nearest, the two edges' k-points lie 0.09 Å⁻¹ apart. The least direct gap is 2.33 eV, at a point near k = (0.23, 0.06, 0.14). Here k is in the reciprocal axes of the conventional cell.", "The hybrid's own run with the coupling didn't finish, so the change that the coupling makes is r²SCAN's. Where that change is large, the gap may be up to 0.2 eV too wide. Whether it is direct with the coupling isn't known."], "on_the_method": {"caveats": ["The hybrid's own run with the coupling didn't finish, so the change that the coupling makes is r²SCAN's. Where that change is large, the gap may be up to 0.2 eV too wide."]}}, "run_times": {"this_calculation": ["Our DFT code, r²SCAN DFPT permittivity and Born charges with their ground state (56 atoms, 12 k-points, further k-points of its own for the field's response): 3.8 min on 16 vCPUs (AMD EPYC).", "pydefect, image-charge correction: 1 s on 4 vCPUs (Intel Xeon).", "Our DFT code, PBE-based global hybrid single point with band energies (56 atoms, 4 k-points, bands at 9 k-points): 25 min on 32 vCPUs (AMD EPYC).", "Our DFT code, range-separated hybrid single point (56 atoms, 4 k-points): 4.6 min on 32 vCPUs (AMD EPYC).", "Our DFT code, r²SCAN+SOC single point with band energies (56 atoms, 6 k-points, with a search for the band edges over many further k-points): 2.3 min on 16 vCPUs (AMD EPYC).", "Our DFT code, check of an input that wasn't run, unfinished: 50 s on 32 vCPUs (AMD EPYC).", "Our DFT code, r²SCAN single point, 2 runs (56 atoms): 25 s (8 k-points) and 67 s (36 k-points) on 16 vCPUs.", "Our DFT code, r²SCAN single point with band energies, 3 runs (56 atoms, 8 k-points): from 68 s (bands at 28 k-points) to 1.9 min (bands at 44 k-points) on 16 vCPUs, summing to 4.3 min."]}}